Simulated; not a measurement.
{"series": "S atoms through sheets with two chalcogen vacancies, one in each face and as close as they can be", "what_changes": "the sheet", "about": "These values are gathered from the members' own records, and the series may have further members that aren't given here. A pair of members is compared in the methods that have both. The methods disagree on it if two put it in opposite orders, each by more than any stated margin, and it's otherwise too close to tell if one is within that margin. Signs are counted likewise. A percentage is null where the mean size is within the margin. Agreement between methods doesn't show that they're right.", "quantities": [{"quantity": "the barrier for one neutral atom to pass through, from where it lands on the upper face (0 where it falls into the opening; a low one can hide a deep trap, as it leaves out the energy to get away), in eV", "methods_and_checks": ["Plane-wave PAW DFT in VASP 6.6.1, on a neutral, free-standing sheet. r²SCAN+rVV10 (in TaS₂ and NbS₂, rev-vdW-DF2) relaxed the minima and paths, which the learned potential PET-MAD-S 1.6 proposed, and the other functionals are single points at its structures. Energies are static, with no zero-point terms. This kind missed its only measured barrier: r²SCAN+rVV10 gives 4.2 eV for H through flat graphene, four times the 1.0 eV that one lab infers for it (Sun et al., arXiv:1912.09220), perhaps of another process. H's binding to graphene is within 3% of a value inferred from its lifetime on graphite, and Si's bond in graphene's vacancy within 4% of its imaged length. Six of seven observed sites or moments are right. The exception is H on h-BN, which is seen on B in a thin film, and here rests unbonded. Nothing is checked for the chalcogenides, or for a barrier at a defect. The search can miss a lower path or minimum. Two random cases that were searched again, harder and from another seed, gave the same within 1 meV, which is too few to say how often. The cell's size is still untested for atoms. The other functionals are at the main one's lattice constant, so part of their spread is strain. In graphene and h-BN, RPBE gains about 0.8 eV for each Å by which the sheet's bonds lengthen in all, which can be most of a low barrier, and rev-vdW-DF2 a third of that. "], "members": [{"member": "monolayer 1H-MoS₂", "note": "In r²SCAN+rVV10 the top lies 3.3 eV under the free atom, so the barrier and any rate are only those of moving between two bound sites, and not of getting free. In r²SCAN+rVV10 the cell's moment is 0 μB at the upper landing and 2 at the top, so the barrier assumes that the spin changes freely on the way. In r²SCAN+rVV10 the opening holds the atom 3.9 eV more tightly than the perfect sheet's face does, so getting away costs more than passing. The guest is one of the sheet's own elements, so it can fill an empty site, or change places with one of the sheet's atoms. Only its own passage was searched, and such an exchange may be far easier, so no rate is given.", "r²SCAN+rVV10": 2.63, "HSE06+D3(BJ)": 2.39, "rev-vdW-DF2": 2.81, "RPBE+D3(0)": 2.73}, {"member": "monolayer 1H-WSe₂", "note": "In r²SCAN+rVV10 the top lies 3.9 eV under the free atom, so the barrier and any rate are only those of moving between two bound sites, and not of getting free. In r²SCAN+rVV10 the cell's moment is 0 μB at the upper landing and 2 at the top, so the barrier assumes that the spin changes freely on the way. In r²SCAN+rVV10 the opening holds the atom 4.3 eV more tightly than the perfect sheet's face does, so getting away costs more than passing.", "r²SCAN+rVV10": 2.04, "HSE06+D3(BJ)": 1.98, "rev-vdW-DF2": 2.3, "RPBE+D3(0)": 2.25}, {"member": "monolayer 1H-WS₂", "note": "In r²SCAN+rVV10 the top lies 2.7 eV under the free atom, so the barrier and any rate are only those of moving between two bound sites, and not of getting free. In r²SCAN+rVV10 the cell's moment is 0 μB at the upper landing and 2 at the top, so the barrier assumes that the spin changes freely on the way. In r²SCAN+rVV10 the opening holds the atom 4.1 eV more tightly than the perfect sheet's face does, so getting away costs more than passing. The guest is one of the sheet's own elements, so it can fill an empty site, or change places with one of the sheet's atoms. Only its own passage was searched, and such an exchange may be far easier, so no rate is given.", "r²SCAN+rVV10": 3.27, "HSE06+D3(BJ)": 3.16, "rev-vdW-DF2": 3.48, "RPBE+D3(0)": 3.43}], "agreement": {"margin": 0.1, "all methods": {"on_each_member's_sign": {"agree": 3, "disagree": 0}, "on_each_pair's_order": {"agree": 3, "disagree": 0}}, "HSE06+D3(BJ) against r²SCAN+rVV10": {"on_each_member's_sign": {"agree": 3, "disagree": 0}, "on_each_pair's_order": {"agree": 3, "disagree": 0}, "mean_difference": -0.137, "mean_absolute_difference_as_percent_of_the_mean_size": 5.2, "mean_absolute_difference_in_changes_between_members_as_percent_of_their_mean_size": 14.6}, "rev-vdW-DF2 against r²SCAN+rVV10": {"on_each_member's_sign": {"agree": 3, "disagree": 0}, "on_each_pair's_order": {"agree": 3, "disagree": 0}, "mean_difference": 0.217, "mean_absolute_difference_as_percent_of_the_mean_size": 8.2, "mean_absolute_difference_in_changes_between_members_as_percent_of_their_mean_size": 6.5}, "RPBE+D3(0) against r²SCAN+rVV10": {"on_each_member's_sign": {"agree": 3, "disagree": 0}, "on_each_pair's_order": {"agree": 3, "disagree": 0}, "mean_difference": 0.157, "mean_absolute_difference_as_percent_of_the_mean_size": 5.9, "mean_absolute_difference_in_changes_between_members_as_percent_of_their_mean_size": 8.9}}}, {"quantity": "the atom's binding energy in the deepest minimum that was found at the opening with the sheet's atoms in their places, from the free atom (positive where it binds), in eV", "methods_and_checks": ["Plane-wave PAW DFT in VASP 6.6.1, on a neutral, free-standing sheet. r²SCAN+rVV10 (in TaS₂ and NbS₂, rev-vdW-DF2) relaxed the minima and paths, which the learned potential PET-MAD-S 1.6 proposed, and the other functionals are single points at its structures. Energies are static, with no zero-point terms. This kind missed its only measured barrier: r²SCAN+rVV10 gives 4.2 eV for H through flat graphene, four times the 1.0 eV that one lab infers for it (Sun et al., arXiv:1912.09220), perhaps of another process. H's binding to graphene is within 3% of a value inferred from its lifetime on graphite, and Si's bond in graphene's vacancy within 4% of its imaged length. Six of seven observed sites or moments are right. The exception is H on h-BN, which is seen on B in a thin film, and here rests unbonded. Nothing is checked for the chalcogenides, or for a barrier at a defect. The search can miss a lower path or minimum. Two random cases that were searched again, harder and from another seed, gave the same within 1 meV, which is too few to say how often. The cell's size is still untested for atoms. The other functionals are at the main one's lattice constant, so part of their spread is strain. In graphene and h-BN, RPBE gains about 0.8 eV for each Å by which the sheet's bonds lengthen in all, which can be most of a low barrier, and rev-vdW-DF2 a third of that. "], "members": [{"member": "monolayer 1H-MoS₂", "r²SCAN+rVV10": 5.94, "HSE06+D3(BJ)": 6.41, "rev-vdW-DF2": 5.99, "RPBE+D3(0)": 5.58}, {"member": "monolayer 1H-WSe₂", "r²SCAN+rVV10": 5.96, "HSE06+D3(BJ)": 6.42, "rev-vdW-DF2": 5.97, "RPBE+D3(0)": 5.54}, {"member": "monolayer 1H-WS₂", "r²SCAN+rVV10": 5.93, "HSE06+D3(BJ)": 6.38, "rev-vdW-DF2": 5.96, "RPBE+D3(0)": 5.56}], "agreement": {"margin": 0.1, "all methods": {"on_each_member's_sign": {"agree": 3, "disagree": 0}, "on_each_pair's_order": {"agree": 0, "disagree": 0, "too_close_to_tell": 3}}, "HSE06+D3(BJ) against r²SCAN+rVV10": {"on_each_member's_sign": {"agree": 3, "disagree": 0}, "on_each_pair's_order": {"agree": 0, "disagree": 0, "too_close_to_tell": 3}, "mean_difference": 0.46, "mean_absolute_difference_as_percent_of_the_mean_size": 7.7, "mean_absolute_difference_in_changes_between_members_as_percent_of_their_mean_size": null}, "rev-vdW-DF2 against r²SCAN+rVV10": {"on_each_member's_sign": {"agree": 3, "disagree": 0}, "on_each_pair's_order": {"agree": 0, "disagree": 0, "too_close_to_tell": 3}, "mean_difference": 0.03, "mean_absolute_difference_as_percent_of_the_mean_size": 0.5, "mean_absolute_difference_in_changes_between_members_as_percent_of_their_mean_size": null}, "RPBE+D3(0) against r²SCAN+rVV10": {"on_each_member's_sign": {"agree": 3, "disagree": 0}, "on_each_pair's_order": {"agree": 0, "disagree": 0, "too_close_to_tell": 3}, "mean_difference": -0.383, "mean_absolute_difference_as_percent_of_the_mean_size": 6.4, "mean_absolute_difference_in_changes_between_members_as_percent_of_their_mean_size": null}}}]}